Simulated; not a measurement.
{"formula": "Sc3S4", "space_group": "C2/m", "property": "orbital make-up of the electronic states", "method": {"name": "r²SCAN, with Löwdin's projections of the states", "program": "our DFT code", "known_error": "In our tests on 61 crystals, our DFT code and VASP agreed within 0.05 eV on a centre and 1 point on a share nine times in ten, but another choice of orbitals often changes a share by 10 to 60% of itself, and typically moves a centre by 0.1 eV, or by 0.3 for an early metal's d and 0.7 for a metal's p."}, "notes": ["Our DFT code projects the states on free atoms' orbitals, made orthogonal by Löwdin's method, and our own script averages over energy, so counts and shares are approximate.", "A shell's centre is the mean energy of the middle 80% of its filled states, over all its element's atoms, and its marks are the means around their 10% and 90% points. Its count includes its share of the bonds, so a formally empty shell has one too.", "Energies are from the Fermi level, and states are counted down to −17 eV. A shell may have gaps between its marks, so its centre is a mean and needn't be a level. Weight in a distant band can pull a mark far out, and the centre too.", "Densities of states are of both spins, and are converged to about 5%, except beside narrow peaks and in dips. Those at the Fermi level are averaged over about 0.1 eV, so beside a steep edge they take in its tail.", "The rest of the states lies in shells that aren't named, such as most elements' outer s, or in no orbital, as between the atoms. Most metals' empty p shells aren't projected on, so their neighbours' counts and shares take in part of that weight.", "The d shell of Sc is wide enough to take in part of the neighbours' states, so its weight in the filled states and at the Fermi level can be too high."], "caution": "The crystal's structure or ground state is in some doubt; see the notes after the results.", "values": {"filled_shells": {"Sc 3d": {"electrons_per_atom": 1.7, "centre_eV": null, "lower_mark_eV": null, "upper_mark_eV": -0.3}, "S 3p": {"electrons_per_atom": 4.8, "centre_eV": -4.34, "lower_mark_eV": -5.9, "upper_mark_eV": -3.0}}, "states_at_the_fermi_level_per_eV_per_atom": 0.38, "mean_states_per_eV_per_atom_in_ranges_from_the_fermi_level": {"−1.5 to 0 eV": 0.096, "−0.3 to 0 eV": 0.3, "0 to 0.3 eV": 0.45, "0 to 1.5 eV": 0.87}, "shares_at_the_fermi_level_percent": {"Sc 3d": 88, "S 3p": 7, "the rest": 5}, "states_at_the_fermi_level_per_eV_per_atom_of_its_element": {"Sc 3d": 0.78, "S 3p": 0.048}}, "structure": {"cell": {"a": 13.628, "b": 3.684, "c": 6.433, "beta": 117}, "sites": [["Sc", "2a", 0, 0, 0], ["Sc", "4i", 0.2656, 0, 0.2767], ["S", "4i", 0.1242, 0, 0.444], ["S", "4i", 0.3658, 0, 0.0141]], "relaxed_in": "r²SCAN", "starting_structure": "a calculated one from the Alexandria database"}, "ground_state": {"method": "r²SCAN", "program": "our DFT code", "energy_above_hull_meV_per_atom": 45, "magnetic_order": "none"}, "notes_on_the_results": {"notes": ["Part of Sc 3d lies far down, among the s bands, which pull its lower mark down to −10.4 eV, and can pull its centre too, which comes out at −4.13 eV, so neither is given as a value.", "Within 1.5 eV of the Fermi level the density of states, per eV and atom and averaged over about 0.1 eV, is highest (1.55) at +0.95 eV. Unaveraged, it is under 0.002, as in a gap or a very light band, from about −2.17 to −0.62 eV.", "The remaining notes are on the crystal's structure and ground state.", "The crystal lies 45 meV per atom above another structure of this formula, one built by analogy with a form of Sc₃Se₂S₂, in space group C2/m too but with its atoms arranged differently."]}, "run_times": {"this_property": ["Our DFT code, r²SCAN single point with density of states (7 atoms, 600 k-points, 4,332-point k-mesh for the density of states): 29 s on 16 vCPUs (AMD EPYC)."]}}